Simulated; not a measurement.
{"formula": "RbTcHCl6", "space_group": "P1", "property": "altermagnetism and spin splitting", "method": {"name": "r²SCAN+rVV10", "program": "dft", "known_error": "Its classing of a given order agreed with a second analysis for all 137 antiferromagnets in our tests, so it is as sure as the calculated order and structure."}, "notes": ["The remaining notes are on the crystal's structure and ground state.", "Without a U, the gap in r²SCAN+rVV10 of a compound with moments on an open d shell can be several times too narrow.", "r²SCAN+rVV10 can choose the wrong magnetic order, or give one to a crystal that really has none."], "structure": {"cell": {"a": 6.049, "b": 5.974, "c": 6.274, "alpha": 77.72, "beta": 77.02, "gamma": 93.93}, "sites": [["Rb", "1a", 0, 0, 0], ["Tc", "1a", 0.4894, 0.4922, 0.4995], ["H", "1a", 0.9818, 0.5163, 0.5091], ["Cl", "1a", 0.1544, 0.308, 0.4462], ["Cl", "1a", 0.2772, 0.5628, 0.8337], ["Cl", "1a", 0.4267, 0.8457, 0.2938], ["Cl", "1a", 0.5669, 0.146, 0.7077], ["Cl", "1a", 0.7157, 0.4301, 0.1684], ["Cl", "1a", 0.8368, 0.6878, 0.5585]], "relaxed_in": "r²SCAN+rVV10", "starting_structure": "a calculated one from the Alexandria database"}, "values": {"is_altermagnet": false, "largest_spin_moment_within_a_sphere_μB": 1.98}, "ground_state": {"method": "r²SCAN+rVV10", "program": "dft", "energy_above_hull_meV_per_atom": 40, "magnetic_order": "antiferromagnetic"}, "notes_on_the_results": {"notes": ["In the calculated order, spins are opposed in all of the Tc–Tc pairs at 5.97 Å and in all at 6.05 Å. The real crystal's pattern can be another.", "It isn't an altermagnet, since a translation takes one spin's atoms to the other's, which makes the two spins' bands the same at every k-point. None of the orders that were searched is one."]}}